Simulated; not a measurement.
{"formula": "TbPdIn", "space_group": "P-62m", "property": "surface energy and work function", "of": {"face": "(1 0 -1 0)", "termination": "half a plane of TbPdIn, with In at 1.73 Å beneath it as cut"}, "method": {"name": "r²SCAN on a slab", "program": "our DFT code", "known_error": "In our r²SCAN tests, work functions were 0.2 eV too low on average and up to 0.7 (37 faces of 16 crystals), and five elements' mean surface energies within 21% of measurement; compounds' are untested."}, "notes": ["The surface stress is rough: in our test on one face of a metal, it went from 0.8 to 1.9 N/m with the mesh and the thickness.", "The cut leaves half of one plane on each side, and a face that ends in a whole plane can have very different values.", "The slab is bare and stoichiometric. A learned potential (PET-OMat) chose its cut and starting positions, from which r²SCAN relaxed it. A reconstruction may have been missed, and no other thickness was tried.", "The remaining notes are on the crystal's structure and ground state.", "Tb is calculated as trivalent, with its 4f electrons held in the core, so their moment and levels are left out. Its PAW file is pslibrary's, regenerated with an added f projector that was set by agreement with VASP."], "caution": "The crystal's structure or ground state is in some doubt; see the notes after the results.", "structure": {"cell": {"a": 7.697, "c": 3.818}, "sites": [["Tb", "3f", 0.4085, 0, 0], ["Pd", "1a", 0, 0, 0], ["Pd", "2d", "1/3", "2/3", 0.5], ["In", "3g", 0.7412, 0, 0.5]], "relaxed_in": "r²SCAN", "starting_structure": "a calculated one from the Materials Project", "slab": {"atoms": 36, "thickness_A": 13.3, "surface_cell": {"a": 3.82, "b": 15.39, "gamma": 90.0}}}, "values": {"surface_energy_J_per_m2": 1.31, "work_function_eV": 3.85, "tensile_surface_stress_averaged_over_directions_N_per_m": 0.9, "outer_atoms_move_out_from_slab_middle_A": {"Pd": -0.28, "Tb": -0.33, "In": 0.12}}, "ground_state": {"method": "r²SCAN", "program": "our DFT code", "energy_above_hull_meV_per_atom": 0, "magnetic_order_without_4f_moments": "none"}, "notes_on_the_results": {"notes": ["The cut breaks 13.6 Tb–In (3.35 Å), 13.6 Tb–Pd (3.01 to 3.14 Å) and 10.2 Pd–In (2.76 to 2.90 Å) bonds per nm², for the two new faces together.", "Another cut of this face gives 1.31 J/m², as the mean of its two sides.", "The remaining notes are on the crystal's structure and ground state.", "Learned potentials relaxed some other structures of this formula and put them higher, and DFT didn't calculate them, so one may still be lower."]}, "run_times": {"this_property": ["The learned potential PET-OMat, first guess at the structure, which DFT may not use (9 atoms): 8 s on 4 vCPUs (AMD EPYC).", "The learned potential PET-OMat, screening and relaxations of candidate slabs, 3 runs (at most 112 atoms): from 63 s (1 face) to 3.9 min (9 faces) on 16 vCPUs, summing to 6.6 min.", "Our DFT code, r²SCAN relaxation in a fixed cell, 5 runs (cell with vacuum, 5 steps): from 33 s (18 atoms, 50 k-points) to 80 s (36 atoms, 30 k-points) on 16 vCPUs (AMD EPYC), summing to 4.7 min.", "Our DFT code, r²SCAN single point, 6 runs: from 48 s (18 atoms, 120 k-points, cell with vacuum) to 85 s (36 atoms, 60 k-points, cell with vacuum) on 16 vCPUs (AMD EPYC), summing to 6.4 min.", "Our DFT code, r²SCAN single point, 3 runs (9 atoms): from 2.3 min (1,176 k-points) to 2.6 min (1,200 k-points) on 4 vCPUs (AMD EPYC), summing to 7.3 min.", "Together these used 5.2 vCPU-hours.", "These runs were for 5 cuts of its faces together."]}}